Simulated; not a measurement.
{"material": "amorphous Sc₀.₆Hf₀.₄O₁.₇ on 4H-SiC", "family": "amorphous insulators on GaN and silicon carbide", "design": {"channel": "4H-SiC", "host": "Sc", "guest": "Hf", "share": 0.4, "nitrogen": 0}, "what": "one periodic stack of amorphous Sc₀.₆Hf₀.₄O₁.₇ and 4H-SiC(0001), with two interfaces", "formula": "Hf15Sc22C120H24O75Si120", "method": "Quenched from the melt with the learned potential PET-MAD, and partly relaxed in r²SCAN with the channel's inner planes held. The barriers use this stack's line-up, HSE06 edges for the channel, and dielectric-dependent PBE0 edges for the vibrating glass. The channel is two mirrored halves, whose backs are capped with hydrogen and face each other across a gap.", "check_against_measurements": {"summary": "Barriers for holes were compared with 18 photoemission values from three groups, mostly of simple oxides on GaN. A change of insulator within one group's values was 0.63 eV off, against 1.03 eV for predicting no change, but among the metal oxides alone it was hardly better than predicting no change. Barriers for electrons failed the same check (1.6 eV off, no better than no change), and oxynitrides, the interface's own dipole and the other properties are unchecked.", "properties": {"barrier for holes": {"bar": "missed, with an error in a change of 0.63 eV, where 0.5 was allowed and predicting no change gives 1.03", "least_change_taken_as_resolved": "0.65 eV"}}, "failed": {"barrier for electrons": "an error in a change of 1.63 eV, against a bar of 0.50 and 1.60 for predicting no change"}}, "known_limit": "Against 12 measured cases on GaN and SiC, ten of this method's conduction edges were within about 0.8 eV, as often high as low. MgO's was about 3 eV too low, and that of an oxide of Al and Ti 1.5 eV too high. So a change in the barrier for electrons between insulators was no better than predicting none.", "caveats": ["By our own rule, a cell is partly crystallised if its cations' strongest Bragg peak is over half a perfect crystal's. Glassy ones have 0.15 to 0.4 of it, and some lie between.", "The hybrid's gaps of these glasses can miss those of real films by about 2 eV either way. Silica's is 9.9 eV against a measured 8.9 (Afanas'ev and Stesmans, 2000), and MgO's barriers on GaN are 2.3 eV for holes and 0.1 for electrons, against a measured 1.2 and 2.8 (Supardan and colleagues, 2019)."], "quench_ps": 14.1, "partly_crystallised": false, "strongest_bragg_peak_of_the_cations": 0.263, "barriers_ev": {"electrons": 0.874, "holes": 2.092}, "r2scan_gap_at_one_k_point_ev": 2.897, "largest_force_left_ev_angstrom": 0.499, "structure_from_learned_potential": {"lattice_angstrom": [[9.228, 5.328, 0.0], [-9.228, 5.328, 0.0], [0.0, 0.0, 43.82]], "sites_fractional": [["Si", 0.9983, 0.5043, 0.6255], ["Si", 0.167, 0.8373, 0.6256], ["Si", 0.9995, 0.0001, 0.6257], ["Si", 0.1642, 0.3346, 0.6249], ["Si", 0.3304, 0.6698, 0.6257], ["Si", 0.3354, 0.1684, 0.6255], ["Si", 0.4967, 0.4994, 0.6258], ["Si", 0.6657, 0.8343, 0.6256], ["Si", 0.5009, 0.0032, 0.6278], ["Si", 0.6678, 0.3374, 0.6253], ["Si", 0.8292, 0.666, 0.6266], ["Si", 0.8319, 0.1633, 0.6259], ["C", 0.1651, 0.6693, 0.6112], ["C", 0.3352, 0.0018, 0.6114], ["C", 0.1668, 0.1676, 0.6117], ["C", 0.3311, 0.5021, 0.6116], ["C", 0.4992, 0.8359, 0.6121], ["C", 0.4997, 0.3347, 0.611], ["C", 0.6633, 0.6669, 0.6114], ["C", 0.8333, 0.9991, 0.6111], ["C", 0.6668, 0.1675, 0.6121], ["C", 0.833, 0.5023, 0.611], ["C", 0.9985, 0.8337, 0.6117], ["C", 0.9969, 0.3342, 0.6117], ["Si", 0.1663, 0.6672, 0.568], ["Si", 0.3341, 0.0003, 0.5682], ["Si", 0.1667, 0.1666, 0.5682], ["Si", 0.3331, 0.5006, 0.5681], ["Si", 0.4998, 0.834, 0.5685], ["Si", 0.4999, 0.3335, 0.568], ["Si", 0.666, 0.6666, 0.5683], ["Si", 0.8333, 0.9996, 0.568], ["Si", 0.6664, 0.1665, 0.5685], ["Si", 0.8333, 0.5005, 0.568], ["Si", 0.9995, 0.8333, 0.5683], ["Si", 0.9991, 0.3335, 0.5682], ["C", 0.1667, 0.5, 0.5537], ["C", 0.3333, 0.8333, 0.5537], ["C", 0.1667, 1.0, 0.5537], ["C", 0.3333, 0.3333, 0.5537], ["C", 0.5, 0.6667, 0.5537], ["C", 0.5, 0.1667, 0.5537], ["C", 0.6667, 0.5, 0.5537], ["C", 0.8333, 0.8333, 0.5537], ["C", 0.6667, 1.0, 0.5537], ["C", 0.8333, 0.3333, 0.5537], ["C", 0.0, 0.6667, 0.5537], ["C", 0.0, 0.1667, 0.5537], ["Si", 0.1667, 0.5, 0.5105], ["Si", 0.3333, 0.8333, 0.5105], ["Si", 0.1667, 1.0, 0.5105], ["Si", 0.3333, 0.3333, 0.5105], ["Si", 0.5, 0.6667, 0.5105], ["Si", 0.5, 0.1667, 0.5105], ["Si", 0.6667, 0.5, 0.5105], ["Si", 0.8333, 0.8333, 0.5105], ["Si", 0.6667, 1.0, 0.5105], ["Si", 0.8333, 0.3333, 0.5105], ["Si", 0.0, 0.6667, 0.5105], ["Si", 0.0, 0.1667, 0.5105], ["C", 0.1667, 0.6667, 0.4961], ["C", 0.3333, 0.0, 0.4961], ["C", 0.1667, 0.1667, 0.4961], ["C", 0.3333, 0.5, 0.4961], ["C", 0.5, 0.8333, 0.4961], ["C", 0.5, 0.3333, 0.4961], ["C", 0.6667, 0.6667, 0.4961], ["C", 0.8333, 0.0, 0.4961], ["C", 0.6667, 0.1667, 0.4961], ["C", 0.8333, 0.5, 0.4961], ["C", 0.0, 0.8333, 0.4961], ["C", 0.0, 0.3333, 0.4961], ["Si", 0.1667, 0.6667, 0.453], ["Si", 0.3333, 0.0, 0.453], ["Si", 0.1667, 0.1667, 0.453], ["Si", 0.3333, 0.5, 0.453], ["Si", 0.5, 0.8333, 0.453], ["Si", 0.5, 0.3333, 0.453], ["Si", 0.6667, 0.6667, 0.453], ["Si", 0.8333, 0.0, 0.453], ["Si", 0.6667, 0.1667, 0.453], ["Si", 0.8333, 0.5, 0.453], ["Si", 0.0, 0.8333, 0.453], ["Si", 0.0, 0.3333, 0.453], ["C", 1.0, 0.5, 0.4388], ["C", 0.1667, 0.8333, 0.4388], ["C", 0.0, 0.0, 0.4388], ["C", 0.1667, 0.3333, 0.4388], ["C", 0.3333, 0.6667, 0.4388], ["C", 0.3333, 0.1667, 0.4388], ["C", 0.5, 0.5, 0.4388], ["C", 0.6667, 0.8333, 0.4388], ["C", 0.5, 1.0, 0.4388], ["C", 0.6667, 0.3333, 0.4388], ["C", 0.8333, 0.6667, 0.4388], ["C", 0.8333, 0.1667, 0.4388], ["Si", 1.0, 0.5, 0.3955], ["Si", 0.1667, 0.8333, 0.3955], ["Si", 0.0, 0.0, 0.3955], ["Si", 0.1667, 0.3333, 0.3955], ["Si", 0.3333, 0.6667, 0.3955], ["Si", 0.3333, 0.1667, 0.3955], ["Si", 0.5, 0.5, 0.3955], ["Si", 0.6667, 0.8333, 0.3955], ["Si", 0.5, 1.0, 0.3955], ["Si", 0.6667, 0.3333, 0.3955], ["Si", 0.8333, 0.6667, 0.3955], ["Si", 0.8333, 0.1667, 0.3955], ["C", 0.1667, 0.6667, 0.3811], ["C", 0.3333, 0.0, 0.3811], ["C", 0.1667, 0.1667, 0.3811], ["C", 0.3333, 0.5, 0.3811], ["C", 0.5, 0.8333, 0.3811], ["C", 0.5, 0.3333, 0.3811], ["C", 0.6667, 0.6667, 0.3811], ["C", 0.8333, 0.0, 0.3811], ["C", 0.6667, 0.1667, 0.3811], ["C", 0.8333, 0.5, 0.3811], ["C", 0.0, 0.8333, 0.3811], ["C", 0.0, 0.3333, 0.3811], ["H", 0.1667, 0.6667, 0.3567], ["H", 0.3333, 0.0, 0.3567], ["H", 0.1667, 0.1667, 0.3567], ["H", 0.3333, 0.5, 0.3567], ["H", 0.5, 0.8333, 0.3567], ["H", 0.5, 0.3333, 0.3567], ["H", 0.6667, 0.6667, 0.3567], ["H", 0.8333, 0.0, 0.3567], ["H", 0.6667, 0.1667, 0.3567], ["H", 0.8333, 0.5, 0.3567], ["H", 0.0, 0.8333, 0.3567], ["H", 0.0, 0.3333, 0.3567], ["Si", 0.9996, 0.5005, 0.9999], ["Si", 0.1728, 0.8402, 0.0019], ["Si", 0.0016, 0.999, 1.0], ["Si", 0.1692, 0.341, 0.0002], ["Si", 0.3387, 0.6738, 0.0002], ["Si", 0.3333, 0.1701, 0.9989], ["Si", 0.5035, 0.5031, 0.9987], ["Si", 0.673, 0.8383, 0.9988], ["Si", 0.5044, 0.0059, 0.0007], ["Si", 0.6708, 0.3358, 0.9991], ["Si", 0.8346, 0.6668, 0.0008], ["Si", 0.8379, 0.1663, 0.9999], ["C", 0.1688, 0.6686, 0.0139], ["C", 0.3377, 0.0061, 0.015], ["C", 0.1667, 0.1701, 0.0137], ["C", 0.3384, 0.5057, 0.014], ["C", 0.5055, 0.838, 0.014], ["C", 0.503, 0.336, 0.0131], ["C", 0.6686, 0.6695, 0.0137], ["C", 0.8365, 0.0011, 0.0144], ["C", 0.6724, 0.1705, 0.0139], ["C", 0.8349, 0.5012, 0.0146], ["C", 0.0023, 0.8338, 0.0148], ["C", 0.0009, 0.3353, 0.0144], ["Si", 0.1669, 0.6666, 0.0574], ["Si", 0.3342, 0.0015, 0.0577], ["Si", 0.1665, 0.1673, 0.0571], ["Si", 0.3345, 0.501, 0.0573], ["Si", 0.5012, 0.8339, 0.0573], ["Si", 0.5005, 0.3338, 0.0568], ["Si", 0.6666, 0.6671, 0.0571], ["Si", 0.8337, 0.0001, 0.0574], ["Si", 0.6678, 0.1676, 0.0573], ["Si", 0.8334, 0.4999, 0.0575], ["Si", 0.0002, 0.8334, 0.0577], ["Si", 0.9999, 0.3334, 0.0575], ["C", 0.1667, 0.5, 0.0717], ["C", 0.3333, 0.8333, 0.0717], ["C", 0.1667, 1.0, 0.0717], ["C", 0.3333, 0.3333, 0.0717], ["C", 0.5, 0.6667, 0.0717], ["C", 0.5, 0.1667, 0.0717], ["C", 0.6667, 0.5, 0.0717], ["C", 0.8333, 0.8333, 0.0717], ["C", 0.6667, 1.0, 0.0717], ["C", 0.8333, 0.3333, 0.0717], ["C", 0.0, 0.6667, 0.0717], ["C", 0.0, 0.1667, 0.0717], ["Si", 0.1667, 0.5, 0.1149], ["Si", 0.3333, 0.8333, 0.1149], ["Si", 0.1667, 1.0, 0.1149], ["Si", 0.3333, 0.3333, 0.1149], ["Si", 0.5, 0.6667, 0.1149], ["Si", 0.5, 0.1667, 0.1149], ["Si", 0.6667, 0.5, 0.1149], ["Si", 0.8333, 0.8333, 0.1149], ["Si", 0.6667, 1.0, 0.1149], ["Si", 0.8333, 0.3333, 0.1149], ["Si", 0.0, 0.6667, 0.1149], ["Si", 0.0, 0.1667, 0.1149], ["C", 0.1667, 0.6667, 0.1293], ["C", 0.3333, 0.0, 0.1293], ["C", 0.1667, 0.1667, 0.1293], ["C", 0.3333, 0.5, 0.1293], ["C", 0.5, 0.8333, 0.1293], ["C", 0.5, 0.3333, 0.1293], ["C", 0.6667, 0.6667, 0.1293], ["C", 0.8333, 0.0, 0.1293], ["C", 0.6667, 0.1667, 0.1293], ["C", 0.8333, 0.5, 0.1293], ["C", 0.0, 0.8333, 0.1293], ["C", 0.0, 0.3333, 0.1293], ["Si", 0.1667, 0.6667, 0.1724], ["Si", 0.3333, 0.0, 0.1724], ["Si", 0.1667, 0.1667, 0.1724], ["Si", 0.3333, 0.5, 0.1724], ["Si", 0.5, 0.8333, 0.1724], ["Si", 0.5, 0.3333, 0.1724], ["Si", 0.6667, 0.6667, 0.1724], ["Si", 0.8333, 0.0, 0.1724], ["Si", 0.6667, 0.1667, 0.1724], ["Si", 0.8333, 0.5, 0.1724], ["Si", 0.0, 0.8333, 0.1724], ["Si", 0.0, 0.3333, 0.1724], ["C", 1.0, 0.5, 0.1866], ["C", 0.1667, 0.8333, 0.1866], ["C", 0.0, 0.0, 0.1866], ["C", 0.1667, 0.3333, 0.1866], ["C", 0.3333, 0.6667, 0.1866], ["C", 0.3333, 0.1667, 0.1866], ["C", 0.5, 0.5, 0.1866], ["C", 0.6667, 0.8333, 0.1866], ["C", 0.5, 1.0, 0.1866], ["C", 0.6667, 0.3333, 0.1866], ["C", 0.8333, 0.6667, 0.1866], ["C", 0.8333, 0.1667, 0.1866], ["Si", 1.0, 0.5, 0.2298], ["Si", 0.1667, 0.8333, 0.2298], ["Si", 0.0, 0.0, 0.2298], ["Si", 0.1667, 0.3333, 0.2298], ["Si", 0.3333, 0.6667, 0.2298], ["Si", 0.3333, 0.1667, 0.2298], ["Si", 0.5, 0.5, 0.2298], ["Si", 0.6667, 0.8333, 0.2298], ["Si", 0.5, 1.0, 0.2298], ["Si", 0.6667, 0.3333, 0.2298], ["Si", 0.8333, 0.6667, 0.2298], ["Si", 0.8333, 0.1667, 0.2298], ["C", 0.1667, 0.6667, 0.2442], ["C", 0.3333, 0.0, 0.2442], ["C", 0.1667, 0.1667, 0.2442], ["C", 0.3333, 0.5, 0.2442], ["C", 0.5, 0.8333, 0.2442], ["C", 0.5, 0.3333, 0.2442], ["C", 0.6667, 0.6667, 0.2442], ["C", 0.8333, 0.0, 0.2442], ["C", 0.6667, 0.1667, 0.2442], ["C", 0.8333, 0.5, 0.2442], ["C", 0.0, 0.8333, 0.2442], ["C", 0.0, 0.3333, 0.2442], ["H", 0.1667, 0.6667, 0.2686], ["H", 0.3333, 0.0, 0.2686], ["H", 0.1667, 0.1667, 0.2686], ["H", 0.3333, 0.5, 0.2686], ["H", 0.5, 0.8333, 0.2686], ["H", 0.5, 0.3333, 0.2686], ["H", 0.6667, 0.6667, 0.2686], ["H", 0.8333, 0.0, 0.2686], ["H", 0.6667, 0.1667, 0.2686], ["H", 0.8333, 0.5, 0.2686], ["H", 0.0, 0.8333, 0.2686], ["H", 0.0, 0.3333, 0.2686], ["O", 0.1132, 0.8223, 0.7185], ["O", 0.7769, 0.725, 0.8345], ["Hf", 0.9766, 0.7376, 0.8107], ["Hf", 0.1727, 0.0117, 0.6938], ["O", 0.8788, 0.1151, 0.7813], ["Hf", 0.597, 0.9667, 0.8747], ["O", 0.177, 0.3675, 0.9632], ["Sc", 0.365, 0.2322, 0.7511], ["O", 0.0048, 0.9937, 0.7257], ["O", 0.6273, 0.1513, 0.8473], ["O", 0.6768, 0.2307, 0.7273], ["Sc", 0.371, 0.6026, 0.7527], ["O", 0.7706, 0.7794, 0.713], ["O", 0.8409, 0.1517, 0.6634], ["O", 0.6554, 0.9516, 0.7199], ["O", 0.8434, 0.1573, 0.962], ["O", 0.1569, 0.336, 0.6625], ["O", 0.4751, 0.6177, 0.7125], ["O", 0.9332, 0.3643, 0.8477], ["Sc", 0.1833, 0.144, 0.8292], ["O", 0.155, 0.4861, 0.7112], ["O", 0.0695, 0.1846, 0.9132], ["O", 0.9651, 0.1373, 0.8402], ["O", 0.1634, 0.1455, 0.7844], ["O", 0.1608, 0.7361, 0.9147], ["Hf", 0.8346, 0.979, 0.6956], ["O", 0.0235, 0.6847, 0.8528], ["Hf", 0.2613, 0.8401, 0.7638], ["Hf", 0.4258, 0.4778, 0.8736], ["Sc", 0.6526, 0.4709, 0.9285], ["O", 0.9895, 0.9768, 0.9629], ["O", 0.7119, 0.3488, 0.9004], ["O", 0.8137, 0.6563, 0.6629], ["Hf", 0.0755, 0.197, 0.7505], ["O", 0.3393, 0.1613, 0.6632], ["O", 0.5174, 0.3446, 0.785], ["O", 0.32, 0.5044, 0.9116], ["Sc", 0.1633, 0.678, 0.693], ["Sc", 0.4864, 0.784, 0.812], ["O", 0.2265, 0.322, 0.8588], ["O", 0.0441, 0.7064, 0.7688], ["O", 0.0384, 0.938, 0.8363], ["Sc", 0.8084, 0.1931, 0.8219], ["O", 0.2054, 0.8489, 0.8103], ["Hf", 0.0032, 0.7756, 0.9348], ["Hf", 0.3607, 0.8975, 0.9314], ["O", 0.6884, 0.9454, 0.8346], ["O", 0.4708, 0.8208, 0.9101], ["Sc", 0.3162, 0.4229, 0.6957], ["Sc", 0.2427, 0.8805, 0.8527], ["Hf", 0.0269, 0.2735, 0.8756], ["Sc", 0.525, 0.6923, 0.9326], ["Sc", 0.9138, 0.5046, 0.8759], ["O", 0.325, 0.6814, 0.6634], ["Sc", 0.8642, 0.9446, 0.8156], ["Sc", 0.9919, 0.3398, 0.6866], ["Hf", 0.9233, 0.7721, 0.7404], ["O", 0.4419, 0.3263, 0.9054], ["Sc", 0.4933, 0.8037, 0.6936], ["O", 0.3545, 0.0711, 0.7175], ["Hf", 0.5336, 0.1941, 0.6932], ["O", 0.344, 0.6886, 0.962], ["O", 0.6848, 0.3428, 0.9615], ["O", 0.4325, 0.0322, 0.8963], ["O", 0.8037, 0.5632, 0.7278], ["O", 0.3512, 0.1117, 0.8419], ["O", 0.3219, 0.1751, 0.9621], ["O", 0.3356, 0.7732, 0.725], ["O", 0.4837, 0.6199, 0.8405], ["O", 0.9944, 0.4915, 0.9622], ["O", 0.8554, 0.6202, 0.906], ["Hf", 0.7113, 0.0959, 0.7542], ["O", 0.5015, 0.0102, 0.9638], ["O", 0.3574, 0.0581, 0.7731], ["O", 0.7858, 0.5508, 0.7947], ["O", 0.9669, 0.8994, 0.9076], ["O", 0.5073, 0.0122, 0.6659], ["O", 0.5441, 0.6582, 0.7824], ["O", 0.2175, 0.2161, 0.7142], ["O", 0.3129, 0.7009, 0.7839], ["O", 0.6076, 0.6086, 0.9021], ["O", 0.7226, 0.2553, 0.7868], ["O", 0.4122, 0.8485, 0.8496], ["Sc", 0.5041, 0.1405, 0.8049], ["O", 0.9001, 0.8431, 0.7812], ["Sc", 0.6621, 0.5755, 0.6956], ["Sc", 0.5193, 0.2318, 0.8747], ["O", 0.6684, 0.8462, 0.6633], ["O", 0.5491, 0.9749, 0.7836], ["O", 0.0042, 0.5118, 0.6634], ["O", 0.5505, 0.4134, 0.8488], ["O", 0.6638, 0.3398, 0.6625], ["Sc", 0.8221, 0.3004, 0.9327], ["Hf", 0.8731, 0.017, 0.9284], ["Hf", 0.6056, 0.5486, 0.8108], ["O", 0.5251, 0.3626, 0.7195], ["O", 0.508, 0.5083, 0.9607], ["O", 0.2664, 0.3885, 0.7552], ["O", 0.4852, 0.4891, 0.6631], ["O", 0.9126, 0.181, 0.7215], ["O", 0.1821, 0.8545, 0.9644], ["Sc", 0.8001, 0.7554, 0.8801], ["O", 0.808, 0.1442, 0.9008], ["O", 0.0089, 0.4253, 0.9047], ["O", 0.7246, 0.8834, 0.8963], ["Sc", 0.7022, 0.404, 0.7575], ["Sc", 0.2744, 0.2909, 0.934], ["Sc", 0.1723, 0.5394, 0.9345], ["O", 0.1707, 0.8457, 0.6631], ["O", 0.6835, 0.8454, 0.9609], ["O", 0.833, 0.659, 0.9632], ["O", 0.0014, 0.0004, 0.664]]}, "structure_after_r2scan": {"lattice_angstrom": [[9.228, 5.328, 0.0], [-9.228, 5.328, 0.0], [0.0, 0.0, 43.82]], "sites_fractional": [["Si", 0.9976, 0.4987, 0.625], ["Si", 0.1674, 0.8358, 0.6243], ["Si", 0.9967, 0.9968, 0.6253], ["Si", 0.1644, 0.333, 0.626], ["Si", 0.3303, 0.6681, 0.6259], ["Si", 0.3322, 0.1663, 0.6253], ["Si", 0.5007, 0.501, 0.6248], ["Si", 0.6629, 0.8309, 0.625], ["Si", 0.4996, 0.0017, 0.6261], ["Si", 0.6663, 0.3344, 0.6258], ["Si", 0.8331, 0.6647, 0.6251], ["Si", 0.8306, 0.1609, 0.626], ["C", 0.1645, 0.6665, 0.6111], ["C", 0.3342, 0.0018, 0.6108], ["C", 0.1646, 0.1659, 0.6119], ["C", 0.3318, 0.5004, 0.612], ["C", 0.4976, 0.8336, 0.6116], ["C", 0.4988, 0.3329, 0.6112], ["C", 0.6661, 0.6667, 0.6108], ["C", 0.8311, 0.9967, 0.6111], ["C", 0.6672, 0.1672, 0.6119], ["C", 0.8321, 0.4981, 0.6107], ["C", 0.9992, 0.833, 0.6108], ["C", 0.9976, 0.3307, 0.6116], ["Si", 0.1663, 0.6666, 0.568], ["Si", 0.3339, 0.0006, 0.5679], ["Si", 0.1662, 0.1664, 0.5682], ["Si", 0.3329, 0.5001, 0.5683], ["Si", 0.4994, 0.8334, 0.5682], ["Si", 0.4998, 0.333, 0.5681], ["Si", 0.6666, 0.6667, 0.5679], ["Si", 0.8329, 0.9992, 0.568], ["Si", 0.667, 0.167, 0.5684], ["Si", 0.8329, 0.4992, 0.5679], ["Si", 0.9996, 0.8332, 0.5679], ["Si", 0.9993, 0.3326, 0.5682], ["C", 0.1667, 0.5, 0.5537], ["C", 0.3333, 0.8333, 0.5537], ["C", 0.1667, 1.0, 0.5537], ["C", 0.3333, 0.3333, 0.5537], ["C", 0.5, 0.6667, 0.5537], ["C", 0.5, 0.1667, 0.5537], ["C", 0.6667, 0.5, 0.5537], ["C", 0.8333, 0.8333, 0.5537], ["C", 0.6667, 1.0, 0.5537], ["C", 0.8333, 0.3333, 0.5537], ["C", 0.0, 0.6667, 0.5537], ["C", 0.0, 0.1667, 0.5537], ["Si", 0.1667, 0.5, 0.5105], ["Si", 0.3333, 0.8333, 0.5105], ["Si", 0.1667, 1.0, 0.5105], ["Si", 0.3333, 0.3333, 0.5105], ["Si", 0.5, 0.6667, 0.5105], ["Si", 0.5, 0.1667, 0.5105], ["Si", 0.6667, 0.5, 0.5105], ["Si", 0.8333, 0.8333, 0.5105], ["Si", 0.6667, 1.0, 0.5105], ["Si", 0.8333, 0.3333, 0.5105], ["Si", 0.0, 0.6667, 0.5105], ["Si", 0.0, 0.1667, 0.5105], ["C", 0.1667, 0.6667, 0.4961], ["C", 0.3333, 0.0, 0.4961], ["C", 0.1667, 0.1667, 0.4961], ["C", 0.3333, 0.5, 0.4961], ["C", 0.5, 0.8333, 0.4961], ["C", 0.5, 0.3333, 0.4961], ["C", 0.6667, 0.6667, 0.4961], ["C", 0.8333, 0.0, 0.4961], ["C", 0.6667, 0.1667, 0.4961], ["C", 0.8333, 0.5, 0.4961], ["C", 0.0, 0.8333, 0.4961], ["C", 0.0, 0.3333, 0.4961], ["Si", 0.1667, 0.6667, 0.453], ["Si", 0.3333, 0.0, 0.453], ["Si", 0.1667, 0.1667, 0.453], ["Si", 0.3333, 0.5, 0.453], ["Si", 0.5, 0.8333, 0.453], ["Si", 0.5, 0.3333, 0.453], ["Si", 0.6667, 0.6667, 0.453], ["Si", 0.8333, 0.0, 0.453], ["Si", 0.6667, 0.1667, 0.453], ["Si", 0.8333, 0.5, 0.453], ["Si", 0.0, 0.8333, 0.453], ["Si", 0.0, 0.3333, 0.453], ["C", 1.0, 0.5, 0.4388], ["C", 0.1667, 0.8333, 0.4388], ["C", 0.0, 0.0, 0.4388], ["C", 0.1667, 0.3333, 0.4388], ["C", 0.3333, 0.6667, 0.4388], ["C", 0.3333, 0.1667, 0.4388], ["C", 0.5, 0.5, 0.4388], ["C", 0.6667, 0.8333, 0.4388], ["C", 0.5, 1.0, 0.4388], ["C", 0.6667, 0.3333, 0.4388], ["C", 0.8333, 0.6667, 0.4388], ["C", 0.8333, 0.1667, 0.4388], ["Si", 1.0, 0.5, 0.3955], ["Si", 0.1667, 0.8333, 0.3955], ["Si", 0.0, 0.0, 0.3955], ["Si", 0.1667, 0.3333, 0.3955], ["Si", 0.3333, 0.6667, 0.3955], ["Si", 0.3333, 0.1667, 0.3955], ["Si", 0.5, 0.5, 0.3955], ["Si", 0.6667, 0.8333, 0.3955], ["Si", 0.5, 1.0, 0.3955], ["Si", 0.6667, 0.3333, 0.3955], ["Si", 0.8333, 0.6667, 0.3955], ["Si", 0.8333, 0.1667, 0.3955], ["C", 0.1667, 0.6667, 0.3811], ["C", 0.3333, 0.0, 0.3811], ["C", 0.1667, 0.1667, 0.3811], ["C", 0.3333, 0.5, 0.3811], ["C", 0.5, 0.8333, 0.3811], ["C", 0.5, 0.3333, 0.3811], ["C", 0.6667, 0.6667, 0.3811], ["C", 0.8333, 0.0, 0.3811], ["C", 0.6667, 0.1667, 0.3811], ["C", 0.8333, 0.5, 0.3811], ["C", 0.0, 0.8333, 0.3811], ["C", 0.0, 0.3333, 0.3811], ["H", 0.1667, 0.6667, 0.3567], ["H", 0.3333, 0.0, 0.3567], ["H", 0.1667, 0.1667, 0.3567], ["H", 0.3333, 0.5, 0.3567], ["H", 0.5, 0.8333, 0.3567], ["H", 0.5, 0.3333, 0.3567], ["H", 0.6667, 0.6667, 0.3567], ["H", 0.8333, 0.0, 0.3567], ["H", 0.6667, 0.1667, 0.3567], ["H", 0.8333, 0.5, 0.3567], ["H", 0.0, 0.8333, 0.3567], ["H", 0.0, 0.3333, 0.3567], ["Si", 0.9995, 0.5, 0.9994], ["Si", 0.1704, 0.8365, 0.0012], ["Si", 0.0018, 0.0003, 0.0008], ["Si", 0.1674, 0.3361, 0.0001], ["Si", 0.3365, 0.6686, 0.9999], ["Si", 0.3331, 0.1669, 0.9997], ["Si", 0.5029, 0.4983, 0.9989], ["Si", 0.6715, 0.8338, 0.9991], ["Si", 0.5026, 0.002, 0.0002], ["Si", 0.6707, 0.3321, 0.9993], ["Si", 0.8333, 0.6644, 0.001], ["Si", 0.8356, 0.1617, 0.9998], ["C", 0.1683, 0.6666, 0.0138], ["C", 0.3359, 0.002, 0.0146], ["C", 0.1677, 0.169, 0.0144], ["C", 0.3368, 0.5016, 0.0136], ["C", 0.5035, 0.8342, 0.0135], ["C", 0.5032, 0.3328, 0.0134], ["C", 0.6671, 0.666, 0.0139], ["C", 0.8343, 0.9979, 0.0149], ["C", 0.6704, 0.1664, 0.0138], ["C", 0.8345, 0.4988, 0.0145], ["C", 0.0016, 0.8327, 0.0145], ["C", 0.9995, 0.3331, 0.0137], ["Si", 0.1667, 0.6663, 0.0573], ["Si", 0.3337, 0.0006, 0.0575], ["Si", 0.1668, 0.1673, 0.0573], ["Si", 0.3343, 0.5004, 0.0571], ["Si", 0.5008, 0.8333, 0.0571], ["Si", 0.5007, 0.3333, 0.0569], ["Si", 0.6663, 0.6665, 0.0572], ["Si", 0.833, 0.9994, 0.0576], ["Si", 0.6674, 0.1667, 0.0572], ["Si", 0.8334, 0.4994, 0.0574], ["Si", 0.0002, 0.8331, 0.0576], ["Si", 0.9995, 0.3331, 0.0571], ["C", 0.1667, 0.5, 0.0717], ["C", 0.3333, 0.8333, 0.0717], ["C", 0.1667, 1.0, 0.0717], ["C", 0.3333, 0.3333, 0.0717], ["C", 0.5, 0.6667, 0.0717], ["C", 0.5, 0.1667, 0.0717], ["C", 0.6667, 0.5, 0.0717], ["C", 0.8333, 0.8333, 0.0717], ["C", 0.6667, 1.0, 0.0717], ["C", 0.8333, 0.3333, 0.0717], ["C", 0.0, 0.6667, 0.0717], ["C", 0.0, 0.1667, 0.0717], ["Si", 0.1667, 0.5, 0.1149], ["Si", 0.3333, 0.8333, 0.1149], ["Si", 0.1667, 1.0, 0.1149], ["Si", 0.3333, 0.3333, 0.1149], ["Si", 0.5, 0.6667, 0.1149], ["Si", 0.5, 0.1667, 0.1149], ["Si", 0.6667, 0.5, 0.1149], ["Si", 0.8333, 0.8333, 0.1149], ["Si", 0.6667, 1.0, 0.1149], ["Si", 0.8333, 0.3333, 0.1149], ["Si", 0.0, 0.6667, 0.1149], ["Si", 0.0, 0.1667, 0.1149], ["C", 0.1667, 0.6667, 0.1293], ["C", 0.3333, 0.0, 0.1293], ["C", 0.1667, 0.1667, 0.1293], ["C", 0.3333, 0.5, 0.1293], ["C", 0.5, 0.8333, 0.1293], ["C", 0.5, 0.3333, 0.1293], ["C", 0.6667, 0.6667, 0.1293], ["C", 0.8333, 0.0, 0.1293], ["C", 0.6667, 0.1667, 0.1293], ["C", 0.8333, 0.5, 0.1293], ["C", 0.0, 0.8333, 0.1293], ["C", 0.0, 0.3333, 0.1293], ["Si", 0.1667, 0.6667, 0.1724], ["Si", 0.3333, 0.0, 0.1724], ["Si", 0.1667, 0.1667, 0.1724], ["Si", 0.3333, 0.5, 0.1724], ["Si", 0.5, 0.8333, 0.1724], ["Si", 0.5, 0.3333, 0.1724], ["Si", 0.6667, 0.6667, 0.1724], ["Si", 0.8333, 0.0, 0.1724], ["Si", 0.6667, 0.1667, 0.1724], ["Si", 0.8333, 0.5, 0.1724], ["Si", 0.0, 0.8333, 0.1724], ["Si", 0.0, 0.3333, 0.1724], ["C", 1.0, 0.5, 0.1866], ["C", 0.1667, 0.8333, 0.1866], ["C", 0.0, 0.0, 0.1866], ["C", 0.1667, 0.3333, 0.1866], ["C", 0.3333, 0.6667, 0.1866], ["C", 0.3333, 0.1667, 0.1866], ["C", 0.5, 0.5, 0.1866], ["C", 0.6667, 0.8333, 0.1866], ["C", 0.5, 1.0, 0.1866], ["C", 0.6667, 0.3333, 0.1866], ["C", 0.8333, 0.6667, 0.1866], ["C", 0.8333, 0.1667, 0.1866], ["Si", 1.0, 0.5, 0.2298], ["Si", 0.1667, 0.8333, 0.2298], ["Si", 0.0, 0.0, 0.2298], ["Si", 0.1667, 0.3333, 0.2298], ["Si", 0.3333, 0.6667, 0.2298], ["Si", 0.3333, 0.1667, 0.2298], ["Si", 0.5, 0.5, 0.2298], ["Si", 0.6667, 0.8333, 0.2298], ["Si", 0.5, 1.0, 0.2298], ["Si", 0.6667, 0.3333, 0.2298], ["Si", 0.8333, 0.6667, 0.2298], ["Si", 0.8333, 0.1667, 0.2298], ["C", 0.1667, 0.6667, 0.2442], ["C", 0.3333, 0.0, 0.2442], ["C", 0.1667, 0.1667, 0.2442], ["C", 0.3333, 0.5, 0.2442], ["C", 0.5, 0.8333, 0.2442], ["C", 0.5, 0.3333, 0.2442], ["C", 0.6667, 0.6667, 0.2442], ["C", 0.8333, 0.0, 0.2442], ["C", 0.6667, 0.1667, 0.2442], ["C", 0.8333, 0.5, 0.2442], ["C", 0.0, 0.8333, 0.2442], ["C", 0.0, 0.3333, 0.2442], ["H", 0.1667, 0.6667, 0.2686], ["H", 0.3333, 0.0, 0.2686], ["H", 0.1667, 0.1667, 0.2686], ["H", 0.3333, 0.5, 0.2686], ["H", 0.5, 0.8333, 0.2686], ["H", 0.5, 0.3333, 0.2686], ["H", 0.6667, 0.6667, 0.2686], ["H", 0.8333, 0.0, 0.2686], ["H", 0.6667, 0.1667, 0.2686], ["H", 0.8333, 0.5, 0.2686], ["H", 0.0, 0.8333, 0.2686], ["H", 0.0, 0.3333, 0.2686], ["O", 0.0736, 0.7882, 0.7123], ["O", 0.7746, 0.6869, 0.8371], ["Hf", 0.9872, 0.7161, 0.8104], ["Hf", 0.1538, 0.9868, 0.6935], ["O", 0.8506, 0.0618, 0.7816], ["Hf", 0.5894, 0.9329, 0.8749], ["O", 0.1701, 0.3529, 0.9627], ["Sc", 0.3523, 0.1993, 0.7519], ["O", 0.9787, 0.9563, 0.7244], ["O", 0.613, 0.1139, 0.8476], ["O", 0.655, 0.1987, 0.7288], ["Sc", 0.2558, 0.5332, 0.7461], ["O", 0.7414, 0.7378, 0.7111], ["O", 0.836, 0.1468, 0.6636], ["O", 0.635, 0.9165, 0.7194], ["O", 0.8374, 0.1462, 0.9619], ["O", 0.1618, 0.3333, 0.6641], ["O", 0.3984, 0.5409, 0.7153], ["O", 0.9195, 0.3248, 0.8466], ["Sc", 0.1696, 0.1074, 0.8294], ["O", 0.085, 0.4833, 0.7178], ["O", 0.0586, 0.1538, 0.9118], ["O", 0.9523, 0.097, 0.8401], ["O", 0.1658, 0.1077, 0.784], ["O", 0.1639, 0.7042, 0.9134], ["Hf", 0.8163, 0.9513, 0.6951], ["O", 0.0258, 0.6497, 0.8525], ["Hf", 0.2795, 0.8225, 0.7671], ["Hf", 0.4153, 0.4427, 0.8734], ["Sc", 0.6302, 0.4325, 0.9278], ["O", 0.9964, 0.9978, 0.9641], ["O", 0.6918, 0.3099, 0.8997], ["O", 0.8304, 0.6544, 0.6616], ["Hf", 0.0428, 0.1422, 0.7541], ["O", 0.3293, 0.1662, 0.6636], ["O", 0.5197, 0.327, 0.7831], ["O", 0.3143, 0.4793, 0.9109], ["Sc", 0.1503, 0.6687, 0.6916], ["Sc", 0.4777, 0.7411, 0.811], ["O", 0.2149, 0.2884, 0.8585], ["O", 0.0576, 0.7051, 0.7666], ["O", 0.0279, 0.9013, 0.8362], ["Sc", 0.7939, 0.1476, 0.8223], ["O", 0.2143, 0.8231, 0.8119], ["Hf", 0.9958, 0.721, 0.9346], ["Hf", 0.355, 0.8713, 0.9328], ["O", 0.6755, 0.9112, 0.8347], ["O", 0.4735, 0.8028, 0.9116], ["Sc", 0.3396, 0.3596, 0.6912], ["Sc", 0.2431, 0.8417, 0.8561], ["Hf", 0.016, 0.2394, 0.8745], ["Sc", 0.5255, 0.6701, 0.9325], ["Sc", 0.8988, 0.4657, 0.8734], ["O", 0.324, 0.6757, 0.6636], ["Sc", 0.8397, 0.892, 0.8161], ["Sc", 0.9881, 0.3242, 0.6885], ["Hf", 0.9062, 0.7411, 0.74], ["O", 0.4262, 0.2931, 0.9058], ["Sc", 0.4789, 0.7362, 0.6969], ["O", 0.3389, 0.0428, 0.7161], ["Hf", 0.5231, 0.1689, 0.693], ["O", 0.3388, 0.675, 0.9614], ["O", 0.6841, 0.3319, 0.9615], ["O", 0.4039, 0.9904, 0.8949], ["O", 0.7926, 0.5288, 0.7289], ["O", 0.3402, 0.0797, 0.8416], ["O", 0.3246, 0.1691, 0.9629], ["O", 0.3195, 0.7491, 0.7243], ["O", 0.4661, 0.5746, 0.8387], ["O", 0.9987, 0.5022, 0.9612], ["O", 0.8438, 0.5771, 0.9055], ["Hf", 0.689, 0.0569, 0.7538], ["O", 0.4984, 0.0015, 0.9631], ["O", 0.3638, 0.0414, 0.7725], ["O", 0.7955, 0.523, 0.7962], ["O", 0.959, 0.8593, 0.9122], ["O", 0.5033, 0.016, 0.6634], ["O", 0.5934, 0.6706, 0.7873], ["O", 0.2009, 0.186, 0.7181], ["O", 0.3034, 0.6584, 0.7832], ["O", 0.5991, 0.5777, 0.9014], ["O", 0.712, 0.2162, 0.7878], ["O", 0.405, 0.8048, 0.8512], ["Sc", 0.4954, 0.1187, 0.8068], ["O", 0.9021, 0.817, 0.7816], ["Sc", 0.681, 0.5379, 0.6915], ["Sc", 0.5006, 0.1939, 0.8753], ["O", 0.6572, 0.8322, 0.6627], ["O", 0.5215, 0.9334, 0.7824], ["O", 0.0026, 0.4949, 0.6625], ["O", 0.5389, 0.3742, 0.8488], ["O", 0.6583, 0.3369, 0.6637], ["Sc", 0.8082, 0.2717, 0.9313], ["Hf", 0.8656, 0.9909, 0.9299], ["Hf", 0.6074, 0.5238, 0.8118], ["O", 0.4988, 0.3356, 0.7141], ["O", 0.5082, 0.4981, 0.9609], ["O", 0.1877, 0.3415, 0.762], ["O", 0.5038, 0.5014, 0.6624], ["O", 0.8962, 0.1498, 0.7223], ["O", 0.176, 0.8394, 0.9633], ["Sc", 0.7987, 0.7252, 0.8824], ["O", 0.7935, 0.1117, 0.9008], ["O", 0.997, 0.3939, 0.904], ["O", 0.7217, 0.8526, 0.8964], ["Sc", 0.7117, 0.378, 0.7614], ["Sc", 0.2552, 0.2608, 0.9343], ["Sc", 0.1672, 0.5164, 0.9334], ["O", 0.1742, 0.8468, 0.6615], ["O", 0.681, 0.8334, 0.9609], ["O", 0.8313, 0.6547, 0.9637], ["O", 0.9925, 0.9908, 0.6636]]}, "definitions": "The barrier for holes is the channel's valence edge less the insulator's, and that for electrons is the insulator's conduction edge less the channel's. By our own rule, the glass's valence edge passes over one filled level for every 20 anions, which in oxides usually puts it 0.2 to 0.7 eV under the highest, and with nitrogen can put it further. Its conduction edge passes over up to as many empty levels that are spread over fewer than ten atoms.", "run_times": ["r²SCAN and HSE06 on the channel's crystal (8 atoms): 8 s on 16 vCPUs (Intel Xeon).", "melt, quench and vibrations of the glass with PET-MAD, 6 runs (108 atoms): 1,511 to 1,806 s each on 4 vCPUs (AMD EPYC).", "r²SCAN relaxation of the glass in the DFT code, 6 runs (108 atoms): 99 to 429 s each on 16 vCPUs (AMD EPYC).", "levels of the glass in the DFT code, once with HSE06 and twice with dielectric-dependent PBE0, 6 runs (108 atoms): 391 to 631 s each on 16 vCPUs (AMD EPYC).", "melt and quench of the insulator on the channel with PET-MAD, 10 runs (280 atoms): 1,026 to 1,794 s each on 16 vCPUs (AMD EPYC, Intel Xeon).", "r²SCAN relaxation of the stack in the DFT code, 10 runs (376 atoms): 230 to 771 s each on 16 vCPUs (AMD EPYC, Intel Xeon)."]}